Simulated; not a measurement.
{"formula": "Mn2P4O13", "space_group": "C222_1", "property": "band gap", "method": {"name": "HSE06, without phonons or spin–orbit coupling", "program": "dft", "known_error": "In our tests on 44 magnetic insulators of 3d metals, HSE06 missed the measured gap, mostly an edge of absorption, by 0.7 eV on average, and was usually too wide."}, "notes": ["Whether the gap is direct is judged in the zone of the magnetic cell, which is twice as large as the crystal's primitive cell and folds its bands.", "Excitations within a partly filled d shell can absorb light far below this gap.", "The remaining notes are on the crystal's structure and ground state.", "r²SCAN+U can choose the wrong magnetic order, or give one to a crystal that really has none."], "caution": "The crystal's structure or ground state is in some doubt; see the notes after the results.", "values": {"band_gap_eV": 3.3, "gap_type": "indirect, but nearly direct", "least_direct_gap_eV": 3.32, "sizes_of_the_largest_moments_within_atomic_spheres_μB": {"Mn": 3.3}}, "structure": {"cell": {"a": 6.969, "b": 15.646, "c": 8.225}, "sites": [["Mn", "8c", 0.219, 0.1458, 0.127], ["P", "8c", 0.2238, 0.4399, 0.2773], ["P", "8c", 0.2124, 0.3403, 0.9861], ["O", "4b", 0, 0.4401, 0.25], ["O", "8c", 0.0225, 0.3657, 0.9191], ["O", "8c", 0.1359, 0.1643, 0.3516], ["O", "8c", 0.2046, 0.0823, 0.601], ["O", "8c", 0.2082, 0.0267, 0.1756], ["O", "8c", 0.2125, 0.1291, 0.8917], ["O", "8c", 0.2178, 0.2645, 0.1004]], "relaxed_in": "r²SCAN+U (U = 1.7 eV on Mn)", "starting_structure": "a calculated one from the Materials Project"}, "ground_state": {"method": "r²SCAN+U", "program": "dft", "energy_above_hull_meV_per_atom": 40, "band_gap_eV": 1.77, "magnetic_order": "antiferromagnetic"}, "notes_on_the_results": {"notes": ["The remaining notes are on the crystal's structure and ground state.", "Another structure of this formula, one from the Materials Project in space group P2_1/c, lies 30 meV per atom below the crystal."]}, "run_times": {"this_property": ["HSE06 single point with band energies (76 atoms, 4 k-points, bands at 6 k-points, spin-polarised): 69 s on 32 vCPUs (AMD EPYC)."]}}